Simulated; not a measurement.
{"formula": "BaNi2F8", "space_group": "C2", "property": "electric field gradients and quadrupole couplings", "method": {"name": "r²SCAN+U (U = 2.4 eV on Ni)", "program": "our DFT code", "known_error": "In our tests on 74 crystals, none a known magnet or with a U, 83 quadrupole couplings lay typically 10% from the measured ones, but small ones can be far off, and in four salts with nearly degenerate d orbitals Fe's Mössbauer splittings were mostly 1.6 to 3 times too large."}, "notes": ["The gradients are for atoms at rest. Vzz is the tensor's principal value of largest size. A coupling is the size of eQVzz/h, for the isotope's tabulated quadrupole moment Q (Stone, IAEA, INDC(NDS)-0833, 2021). A site's number counts its element's sites in the structure's order.", "The gradient at Ni is less sure than the known error says. In our repeats of gradients over 0.3 × 10²¹ V/m² that passed our other checks, our DFT code's and VASP's sizes differed by over a quarter at 17 of 48 sites of Ni and 12 of 44 of Ir, against 4% of all others.", "The gradients are those of the magnetic state, whose order, uneven filling of the orbitals or slight distortion can give a site a gradient or an asymmetry that the structure's symmetry forbids. Where it makes a site's atoms differ, the largest is given. An NQR line leaves out the hyperfine field of that order, which would split it.", "The remaining notes are on the crystal's structure and ground state.", "In our tests on five chlorides and bromides, the gap in r²SCAN with a U was up to 1.5 eV too narrow. We have tested no fluoride, whose gap may be several eV too narrow.", "r²SCAN+U can choose the wrong magnetic order, or give one to a crystal that really has none."], "caution": "The crystal's structure or ground state is in some doubt; see the notes after the results.", "values": {"sites": {"Ba": {"Vzz_1e21_V_per_m2": 6.84, "asymmetry": 0.15, "Vzz_axis": "at 72° to its shortest bond (to F)", "isotope": "137Ba", "quadrupole_coupling_size_MHz": 39.1, "highest_NQR_line_MHz": 19.6}, "Ni": {"Vzz_1e21_V_per_m2": -6.33, "asymmetry": 0.28, "isotope": "61Ni", "quadrupole_coupling_size_MHz": 24.8, "highest_NQR_line_MHz": 12.6}, "F1": {"Vzz_1e21_V_per_m2": 19.4, "asymmetry": 0.08}, "F2": {"Vzz_1e21_V_per_m2": 17.0, "asymmetry": 0.2}, "F3": {"Vzz_1e21_V_per_m2": 16.4, "asymmetry": 0.22}, "F4": {"Vzz_1e21_V_per_m2": 15.6, "asymmetry": 0.51}}}, "structure": {"cell": {"a": 12.466, "b": 4.83, "c": 5.303, "beta": 107.49}, "sites": [["Ba", "2a", 0, 0, 0], ["Ni", "4c", 0.2482, 0.0908, 0.7468], ["F", "4c", 0.1065, 0.2037, 0.663], ["F", "4c", 0.1078, 0.4793, 0.165], ["F", "4c", 0.2044, 0.7905, 0.903], ["F", "4c", 0.206, 0.9011, 0.3949]], "relaxed_in": "r²SCAN+U (U = 2.4 eV on Ni)", "starting_structure": "a calculated one from the Alexandria database"}, "ground_state": {"method": "r²SCAN+U", "program": "our DFT code", "energy_above_hull_meV_per_atom": 38, "magnetic_order": "ferromagnetic", "kind_of_order_is_decided_in_this_method": false}, "notes_on_the_results": {"notes": ["The remaining notes are on the crystal's structure and ground state.", "The magnetic order is undecided, since the lowest states are too close to rank with confidence.", "The gap depends on the order: in r²SCAN+U and on the same k-points, another state, with opposed spins and no net moment, has a gap that is 0.17 eV wider.", "The electrons with a U may settle in several states, and this is the lowest that a search found in this cell."]}, "run_times": {"this_property": ["Our DFT code, r²SCAN+U single point with electric field gradients (11 atoms, 384 k-points, spin-polarised): 56 s on 16 vCPUs (AMD EPYC)."]}}